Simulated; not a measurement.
{"formula": "Rh2IrAl3", "space_group": "P4/mmm", "property": "orbital make-up of the electronic states", "method": {"name": "r²SCAN, with Löwdin's projections of the states", "program": "our DFT code", "known_error": "In our tests on 61 crystals, our DFT code and VASP agreed within 0.05 eV on a centre and 1 point on a share nine times in ten, but another choice of orbitals often changes a share by 10 to 60% of itself, and typically moves a centre by 0.1 eV, or by 0.3 for an early metal's d and 0.7 for a metal's p."}, "notes": ["Our DFT code projects the states on free atoms' orbitals, made orthogonal by Löwdin's method, and our own script averages over energy, so counts and shares are approximate.", "A shell's centre is the mean energy of the middle 80% of its filled states, over all its element's atoms, and its marks are the means around their 10% and 90% points. Its count includes its share of the bonds, so a formally empty shell has one too.", "Energies are from the Fermi level, and states are counted down to −12 eV, or −17 for Al 3p. A shell may have gaps between its marks, so its centre is a mean and needn't be a level. Weight in a distant band can pull a mark far out, and the centre too.", "Densities of states are of both spins, and are converged to about 5%, except beside narrow peaks and in dips. Those at the Fermi level are averaged over about 0.1 eV, so beside a steep edge they take in its tail.", "The rest of the states lies in shells that aren't named, such as most elements' outer s, or in no orbital, as between the atoms. Most metals' empty p shells aren't projected on, so their neighbours' counts and shares take in part of that weight.", "These states are calculated without spin–orbit coupling, which would split Ir 5d."], "structure": {"cell": {"a": 2.981, "c": 8.956}, "sites": [["Rh", "2g", 0, 0, 0.3341], ["Ir", "1a", 0, 0, 0], ["Al", "1d", 0.5, 0.5, 0.5], ["Al", "2h", 0.5, 0.5, 0.1689]], "relaxed_in": "r²SCAN", "starting_structure": "a calculated one from the Alexandria database"}, "values": {"filled_shells": {"Rh 4d": {"electrons_per_atom": 8.5, "centre_eV": -3.66, "lower_mark_eV": -6.1, "upper_mark_eV": -2.0}, "Ir 5d": {"electrons_per_atom": 8.2, "centre_eV": -4.05, "lower_mark_eV": -6.8, "upper_mark_eV": -2.1}, "Al 3p": {"electrons_per_atom": 2.1, "centre_eV": -5.16, "lower_mark_eV": -8.8, "upper_mark_eV": -2.0}}, "states_at_the_fermi_level_per_eV_per_atom": 0.21, "mean_states_per_eV_per_atom_in_ranges_from_the_fermi_level": {"−1.5 to 0 eV": 0.16, "−0.3 to 0 eV": 0.17, "0 to 0.3 eV": 0.36, "0 to 1.5 eV": 0.42}, "shares_at_the_fermi_level_percent": {"Rh 4d": 51, "Al 3p": 26, "Ir 5d": 14, "the rest": 9}, "states_at_the_fermi_level_per_eV_per_atom_of_its_element": {"Rh 4d": 0.32, "Ir 5d": 0.18, "Al 3p": 0.11}}, "ground_state": {"method": "r²SCAN", "program": "our DFT code", "energy_above_hull_meV_per_atom": 1, "magnetic_order": "none"}, "notes_on_the_results": {"notes": ["Within 1.5 eV of the Fermi level the density of states, per eV and atom and averaged over about 0.1 eV, is highest (0.60) at +0.55 eV. It stays above half of that from +0.12 to +1.43 eV. Within 1.5 eV of the Fermi level it is lowest (0.12) at −0.50 eV."]}, "run_times": {"this_property": ["Our DFT code, r²SCAN single point with density of states (6 atoms, 576 k-points, 3,872-point k-mesh for the density of states): 26 s on 4 vCPUs (AMD EPYC)."]}}